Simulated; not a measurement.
{"series": "As between the atoms in 4H-SiC, at each charge, as a scatterer of heat", "what_changes": "the charge", "about": "These values are gathered from the members' own records, and the series may have further members that aren't given here. A pair of members is compared in the methods that have both. The methods disagree on it if two put it in opposite orders, each by more than any stated margin, and it's otherwise too close to tell if one is within that margin. Signs are counted likewise. A percentage is null where the mean size is within the margin. Agreement between methods doesn't show that they're right.", "quantities": [{"quantity": "the thermal resistivity that 1e20 defects per cm³ add at 300 K, in m K/kW", "methods_and_checks": ["Each value is from VASP's force constants in that method, our T-matrix for one defect, and phono3py's Boltzmann equation, with our own sum over the three lowest branches. HSE06 and PBEsol take part of their force constants from r²SCAN, so the three aren't independent. Scattering by free carriers is left out, and for dopants that give them the measured added resistivity is typically four times r²SCAN's. For other impurities r²SCAN's is typically off by a factor of 1.6, either way. Both missed our pass mark of 1.5. Defects nearly always lower the conductivity, so the tally of signs says little here."], "members": [{"member": "a charge of +5", "r²SCAN": 4.02, "HSE06": 3.9, "PBEsol": 4.3}, {"member": "a charge of 0", "r²SCAN": 7.16, "HSE06": 6.66, "PBEsol": 6.82}], "agreement": {"all methods": {"on_each_member's_sign": {"agree": 2, "disagree": 0}, "on_each_pair's_order": {"agree": 1, "disagree": 0}}, "HSE06 against r²SCAN": {"on_each_member's_sign": {"agree": 2, "disagree": 0}, "on_each_pair's_order": {"agree": 1, "disagree": 0}, "mean_difference": -0.31, "mean_absolute_difference_as_percent_of_the_mean_size": 5.5, "mean_absolute_difference_in_changes_between_members_as_percent_of_their_mean_size": 12.1}, "PBEsol against r²SCAN": {"on_each_member's_sign": {"agree": 2, "disagree": 0}, "on_each_pair's_order": {"agree": 1, "disagree": 0}, "mean_difference": -0.03, "mean_absolute_difference_as_percent_of_the_mean_size": 5.5, "mean_absolute_difference_in_changes_between_members_as_percent_of_their_mean_size": 19.7}}}, {"quantity": "the fall in the conductivity, as a mean over directions, at 300 K with 1e20 defects per cm³, in per cent", "methods_and_checks": ["Each value is from VASP's force constants in that method, our T-matrix for one defect, and phono3py's Boltzmann equation, with our own sum over the three lowest branches. HSE06 and PBEsol take part of their force constants from r²SCAN, so the three aren't independent. Scattering by free carriers is left out, and for dopants that give them the measured added resistivity is typically four times r²SCAN's. For other impurities r²SCAN's is typically off by a factor of 1.6, either way. Both missed our pass mark of 1.5. Defects nearly always lower the conductivity, so the tally of signs says little here."], "members": [{"member": "a charge of +5", "r²SCAN": 62.4, "HSE06": 63.9, "PBEsol": 64.1}, {"member": "a charge of 0", "r²SCAN": 74.7, "HSE06": 75.1, "PBEsol": 73.9}], "agreement": {"margin": 1.0, "all methods": {"on_each_member's_sign": {"agree": 2, "disagree": 0}, "on_each_pair's_order": {"agree": 1, "disagree": 0}}, "HSE06 against r²SCAN": {"on_each_member's_sign": {"agree": 2, "disagree": 0}, "on_each_pair's_order": {"agree": 1, "disagree": 0}, "mean_difference": 0.95, "mean_absolute_difference_as_percent_of_the_mean_size": 1.4, "mean_absolute_difference_in_changes_between_members_as_percent_of_their_mean_size": 8.9}, "PBEsol against r²SCAN": {"on_each_member's_sign": {"agree": 2, "disagree": 0}, "on_each_pair's_order": {"agree": 1, "disagree": 0}, "mean_difference": 0.45, "mean_absolute_difference_as_percent_of_the_mean_size": 1.8, "mean_absolute_difference_in_changes_between_members_as_percent_of_their_mean_size": 20.3}}}]}